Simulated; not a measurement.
{"formula": "Ba6Ag2Ga", "space_group": "Fmmm", "property": "magnetic ground state among collinear orders", "method": {"name": "r²SCAN+rVV10", "program": "dft", "known_error": "On metals with no moment on V to Ni or in an f shell in our tests, it told rightly whether a magnet has a net moment or is an antiferromagnet in 4 of 7, gave moments to 7 of 18 that have no magnetic order, and made weak magnets' moments several times too large. Its competing phases and elements may have used any of our builds. Put on one zero, their energies agreed within 0.13 meV per atom in nine of ten, but about one magnetic run in fifty ended in another state."}, "notes": ["The moments are spins alone, and a site's is that within a sphere whose radius is about 0.4 of its atom's shortest bond.", "The polarisation is averaged over about 0.1 eV."], "caution": "Some of these results are doubtful; see the notes after them.", "values": {"magnetic_order": "ferromagnetic", "kind_of_order_is_decided_in_this_method": false, "net_moment_μB_per_formula_unit": 0.04, "magnetisation_T": 0.001, "site_moments_μB": {"Ga": 0.09}, "spin_polarisation_at_fermi_level_percent": 2, "list_of_orders": [{"order": "parallel spins", "energy_meV_per_magnetic_atom": 0}, {"order": "no moments", "energy_meV_per_magnetic_atom": 5.0}]}, "structure": {"cell": {"a": 5.816, "b": 15.251, "c": 17.374}, "sites": [["Ba", "8h", 0, 0.3749, 0], ["Ba", "16m", 0, 0.1252, 0.1653], ["Ag", "8i", 0, 0, 0.3342], ["Ga", "4a", 0, 0, 0]], "relaxed_in": "r²SCAN+rVV10", "starting_structure": "a calculated one from the Alexandria database"}, "ground_state": {"method": "r²SCAN+rVV10", "program": "dft", "energy_above_hull_meV_per_atom": 0}, "notes_on_the_results": {"notes": ["By their coarse meshes of k-points, the list's energies can be several meV off.", "The magnetic order is undecided, since no order with opposed spins was tried. The values are for parallel spins. DFT often gives a metal weak moments that the real one lacks, so this one's may not be real.", "This is the lowest state found from two collinear starts. The list's distances and energies, per Ga, are from rougher runs with fewer k-points, on the structure relaxed from parallel spins. With the two compared states relaxed and with the full k-points, the best other state lies 2.1 meV per Ga higher."]}}